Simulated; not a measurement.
{"formula": "LaCo6Si4", "space_group": "P-6m2", "property": "surface energy and work function", "of": {"face": "(0 0 0 1)", "terminations": ["Co3Si3, with LaCo3Si at 1.83 Å beneath it as cut", "LaCo3Si, with Co3Si3 at 1.83 Å beneath it as cut"]}, "method": {"name": "r²SCAN on a slab", "program": "dft", "known_error": "In our r²SCAN tests on four faces of Fe and Ni, work functions were 0.25 to 1.0 eV too low, and Fe's mean surface energy matched measurement; other magnets' are untested."}, "notes": ["The slab was started in the crystal's magnetic order, and no other was tried at the face.", "The surface stress is rough: in our test on one face of a metal, it went from 0.8 to 1.9 N/m with the mesh and the thickness.", "The moments are sizes, for each element's outermost atoms, however deep those lie. Each is within a sphere whose radius is about 0.4 of its atom's shortest bond, so a change in that bond at the face changes the value by that alone.", "The cut breaks 23.7 Co–Si (2.32 to 2.37 Å), 15.8 Co–Co (2.72 to 2.73 Å), 7.9 La–Co (3.01 Å), 7.9 La–Si (2.97 Å) and 2.6 La–La (3.66 Å) bonds per nm², for the two new faces together.", "The slab's two sides differ, so its energy and stress are their means, and any pair of numbers is in the order of the terminations.", "The slab is bare and stoichiometric. A learned potential (PET-OMat) chose its cut and starting positions, from which r²SCAN relaxed it, with its middle held. A reconstruction may have been missed, and no other thickness was tried.", "The remaining notes are on the crystal's structure and ground state.", "r²SCAN puts the magnetic metals Cr, Fe and Co too low in energy beside many of their compounds, so one that has been made can seem unstable, most of all where that element is among its competing phases.", "r²SCAN can give a metal moments that are too large, or that the real one lacks, and can choose the wrong order."], "structure": {"cell": {"a": 6.623, "c": 3.657}, "sites": [["La", "1a", 0, 0, 0], ["Co", "3j", 0.5347, 0.4653, 0], ["Co", "3k", 0.2081, 0.7919, 0.5], ["Si", "1c", "1/3", "2/3", 0], ["Si", "3k", 0.796, 0.204, 0.5]], "relaxed_in": "r²SCAN", "starting_structure": "a calculated one from the Alexandria database", "slab": {"atoms": 66, "thickness_A": 11.0, "surface_cell": {"a": 6.63, "b": 11.47, "gamma": 90.0}}}, "values": {"mean_surface_energy_J_per_m2": 2.03, "work_function_eV": [4.65, 3.51], "mean_tensile_surface_stress_averaged_over_directions_N_per_m": 1.7, "outer_atoms_move_out_from_slab_middle_A": [{"Co": -0.04, "Si": 0.02}, {"La": 0.26, "Co": -0.19, "Si": 0.04}], "moment_within_spheres_of_topmost_atoms_μB": [{"Co": 1.48}, {"Co": 1.39}], "their_moment_within_spheres_in_the_crystal_μB": [{"Co": 0.84}, {"Co": 0.0}]}, "ground_state": {"method": "r²SCAN", "program": "dft", "energy_above_hull_meV_per_atom": 44, "magnetic_order": "antiferromagnetic"}, "run_times": {"this_property": ["The learned potential PET-OMat, first guess at the structure, which DFT may not use (22 atoms): 7 s on 4 vCPUs (AMD EPYC).", "The learned potential PET-OMat, screening and relaxations of candidate slabs, 4 runs: from 32 s (at most 96 atoms, 1 face) to 2.4 min (at most 96 atoms, 7 faces) on 16 vCPUs, summing to 6.4 min.", "r²SCAN relaxation in a fixed cell, 4 runs (spin-polarised, cell with vacuum): from 6.1 min (44 atoms, 25 k-points, 7 steps) to 42 min (110 atoms, 12 k-points, 9 steps) on 16 vCPUs (Intel Xeon), summing to 75 min.", "r²SCAN single point (110 atoms, 30 k-points, spin-polarised, cell with vacuum): 16 min on 32 vCPUs (Intel Xeon).", "r²SCAN single point, 6 runs (spin-polarised): from 3.3 min (22 atoms, 768 k-points) to 15 min (22 atoms, 870 k-points) on 16 vCPUs (Intel Xeon), summing to 49 min.", "Together these used 43 vCPU-hours.", "These runs were for 4 cuts of its faces together."]}}